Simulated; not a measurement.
{"formula": "K3NpSn2S6", "space_group": "C2/m", "property": "Bader charges", "method": {"name": "r²SCAN+rVV10, with Bader's analysis of the density", "program": "our DFT code", "known_error": "In our tests on over 100 crystals, our DFT code's and VASP's mean charges of an element differed by 0.01 e in the median, and by about 0.3 e at most, in perchlorates, where our DFT code's match a calculation with all the electrons."}, "notes": ["A Bader charge is not an oxidation state: in a salt it's usually smaller, and in an alloy it also counts how the atoms share the space.", "Our own script averages the atoms' charges, and gives any maximum of the density on a bond between two like atoms of a non-metal or metalloid to those atoms.", "Electrons between the atoms, as in an electride, count as an atom's unless the density has a maximum there.", "The values leave out spin–orbit coupling.", "The remaining notes are on the crystal's structure and ground state.", "A partly filled 5f shell has several states in r²SCAN, and a calculation can end in one that is up to 0.1 eV per atom above the lowest, with another gap and another ranking of the magnetic orders.", "The ground state's moments on neptunium are the spins alone, without the orbital moments that spin–orbit coupling brings. The real moments on neptunium, and their order, may be quite different, or they may vanish.", "r²SCAN+rVV10 can give a metal moments that are too large, or that the real one lacks, and can choose the wrong order."], "structure": {"cell": {"a": 7.116, "b": 12.325, "c": 7.526, "beta": 108.33}, "sites": [["K", "2a", 0, 0, 0], ["K", "4g", 0, 0.3277, 0], ["Np", "2d", 0, 0.5, 0.5], ["Sn", "4h", 0, 0.1659, 0.5], ["S", "4i", 0.2478, 0, 0.704], ["S", "8j", 0.2277, 0.3397, 0.7026]], "relaxed_in": "r²SCAN+rVV10", "starting_structure": "a calculated one from the Alexandria database"}, "values": {"mean_charges_e": {"K": 0.8, "Np": 2.0, "Sn": 1.2, "S": -1.13}, "mean_basin_volumes_Å3": {"K": 21.0, "Np": 19.4, "Sn": 20.9, "S": 31.5}}, "ground_state": {"method": "r²SCAN+rVV10", "program": "our DFT code", "energy_above_hull_meV_per_atom": 33, "magnetic_order": "antiferromagnetic"}, "notes_on_the_results": {"notes": ["The remaining notes are on the crystal's structure and ground state.", "The ground state's Fermi level lies about 0.5 eV below a gap of about 0.5 eV, with 2 holes between them for every 24 atoms. r²SCAN puts the filled 5f levels of neptunium too high and the empty ones too low, which can close a gap."]}, "run_times": {"this_property": ["Our DFT code, r²SCAN+rVV10 single point with Bader charges (24 atoms, 144 k-points, spin-polarised): 70 s on 16 vCPUs (AMD EPYC)."]}}